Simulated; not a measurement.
{"formula": "Rb2LaNpSe4", "space_group": "P2/m", "property": "relaxed structure and formation energy", "method": {"name": "r²SCAN+rVV10", "program": "dft", "known_error": "On compounds of Pa to Cm in our tests, with or without rVV10, it missed over 50 measured formation enthalpies by 0.07 to 0.08 eV per atom and 147 volumes by 2.2% on average."}, "notes": ["A learned potential took the relaxation's first steps, and DFT finished it. No distortion of lower symmetry was looked for, except any that an order of spins or orbitals brings, so the crystal may be unstable against one.", "The values with spin–orbit coupling rest on a further run, with no atom moved and the spins started along c. All the others leave it out. With Pa to Cm we haven't tested the coupling's effect on the formation energy against measurement, and it can differ much between functionals and between programs.", "The hull is built from a list of measured and predicted phases of these elements, in the same method. Most of those were relaxed by a learned potential and then loosely by DFT, which in a few left the potential's cell as it was.", "In our tests the cohesive energies of Th to Cm missed by up to 1 eV per atom.", "A label such as Rb1 counts that element's sites, in the structure's order.", "The formation energy is relative to bcc Rb, double hcp La, α-Np and trigonal Se.", "Our list of phases has no other structure of this formula, so none was compared.", "A partly filled 5f shell has several states in r²SCAN, and a calculation can end in one that is up to 0.1 eV per atom above the lowest, with another gap and another ranking of the magnetic orders.", "The moments on neptunium are the spins alone, without the orbital moment, which opposes the spin and is usually as large or larger. The real moments on neptunium, and their order, may be quite different, or they may vanish.", "Neptunium has no stable isotope, so this crystal is radioactive.", "With spin–orbit coupling a gap in r²SCAN+rVV10 is usually too narrow, so it needn't be nearer the real one than the gap without.", "r²SCAN+rVV10 can choose the wrong magnetic order, or give one to a crystal that really has none."], "caution": "Some of these results are doubtful; see the notes after them.", "values": {"formation_energy_eV_per_atom": -1.94, "energy_above_hull_meV_per_atom": 1, "cohesive_energy_eV_per_atom": 4.64, "band_gap_eV": 0.98, "gap_is_direct": true, "least_direct_gap_eV": 0.98, "density_g_per_cm3": 5.45, "volume_Å3_per_atom": 32.83, "magnetic_order": "antiferromagnetic", "kind_of_order_is_decided_in_this_method": false, "net_moment_μB_per_formula_unit": 0.0, "formation_energy_with_spin_orbit_eV_per_atom": -1.914, "band_gap_with_spin_orbit_eV": 0.81, "dimensions_of_bonding": 3, "is_polar": false, "nearest_neighbours_Å": {"Np–Se": 2.97, "La–Se": 3.02, "Rb–Se": 3.43}, "neighbours": {"Rb1": "6 Se at 3.47 Å [RbSe₆ octahedron, angles 78 to 102°]", "Rb2": "6 Se at 3.43 Å [RbSe₆ octahedron, angles 78 to 102°]", "La": "6 Se at 3.02 Å [LaSe₆ octahedron, angles 85 to 95°]", "Np": "6 Se at 2.97 Å [NpSe₆ octahedron, angles 85 to 95°]", "Se1": "1 Np at 2.97 Å, 2 La at 3.02 Å and 3 Rb (2 at 3.43 and 1 at 3.47 Å)", "Se2": "2 Np at 2.97 Å, 1 La at 3.02 Å and 3 Rb (1 at 3.43 and 2 at 3.47 Å)"}, "lowest_mixture_of_other_formulas": [{"formula": "RbLaSe2", "space_group": "R-3m", "share_of_atoms": 0.5, "formation_energy_eV_per_atom": -2.088, "structure_is_from": "the Materials Project"}, {"formula": "RbNpSe2", "space_group": "R-3m", "share_of_atoms": 0.5, "formation_energy_eV_per_atom": -1.794, "structure_is_from": "Alexandria"}], "energy_above_that_mixture_meV_per_atom": 1}, "structure": {"cell": {"a": 7.601, "b": 4.388, "c": 8.271, "beta": 107.82}, "sites": [["Rb", "1a", 0, 0, 0], ["Rb", "1e", 0.5, 0.5, 0], ["La", "1f", 0, 0.5, 0.5], ["Np", "1g", 0.5, 0, 0.5], ["Se", "2m", 0.2395, 0, 0.7042], ["Se", "2n", 0.2709, 0.5, 0.2985]], "relaxed_in": "r²SCAN+rVV10", "before_relaxation": {"source": "a calculated one from the Alexandria database", "space_group": "P2/m", "cell": {"a": 7.631, "b": 4.405, "c": 8.382, "beta": 107.73}, "sites": [["Rb", "1a", 0, 0, 0], ["Rb", "1e", 0.5, 0.5, 0], ["La", "1f", 0, 0.5, 0.5], ["Np", "1g", 0.5, 0, 0.5], ["Se", "2m", 0.2402, 0, 0.7012], ["Se", "2n", 0.276, 0.5, 0.3038]]}}, "notes_on_the_results": {"notes": ["Through its 6 Se, La shares edges with 2 La and 4 Np. Through its 6 Se, Np shares edges with 4 La and 2 Np. That count leaves out Rb.", "The magnetic order is undecided, since the lowest states are too close to rank with confidence.", "The gap depends on the order: in r²SCAN+rVV10 and on the same k-points, another state, with a net moment of 4.0 μB per formula unit, has a gap that is 0.16 eV narrower.", "Its gap is called direct or indirect in the zone of the magnetic cell, which is twice as large as the crystal's primitive cell and folds its bands. r²SCAN puts the filled 5f levels of neptunium too high and the empty ones too low, so the real gap may be much wider than r²SCAN's."]}, "run_times": {"relaxation_and_ground_state": ["The learned potential PET-OMat, first guess at the structure, which DFT may not use (8 atoms): 8 s on 4 vCPUs (AMD EPYC).", "r²SCAN+rVV10 single point, 8 runs (8 atoms, spin-polarised): from 40 s (48 k-points, light settings) to 67 s (64 k-points, light settings) on 4 vCPUs, summing to 6.9 min.", "r²SCAN+rVV10 single point, 14 runs (spin-polarised): from 18 s (16 atoms, 30 k-points, light settings) to 2.1 min (32 atoms, 12 k-points, light settings) on 16 vCPUs, summing to 12 min.", "r²SCAN+rVV10 relaxation (8 atoms, 72 k-points, spin-polarised, 6 steps): 2.3 min on 16 vCPUs (Intel Xeon).", "r²SCAN+rVV10 single point with band energies, 3 runs (16 atoms, spin-polarised): from 46 s (72 k-points, bands at 10 k-points) to 56 s (72 k-points, bands at 94 k-points) on 16 vCPUs, summing to 2.5 min.", "r²SCAN+rVV10+SOC single point with band energies, 2 runs (16 atoms, 24 k-points): 6.8 min (bands at 11 k-points) and 52 min (with a search for the band edges over many further k-points) on 16 vCPUs.", "Together these used 21 vCPU-hours."]}}